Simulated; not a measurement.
{"formula": "Ti5NbAl4", "space_group": "P4/mmm", "property": "optical response and colour of a metal", "method": {"name": "r²SCAN", "program": "dft", "known_error": "In our tests on 21 metals, its reflectance near 633 nm missed the measured one by 4 percentage points in the median, but by 19 to 28 in copper, TiN and AuAl₂, and in an earlier test by 38 in VN."}, "notes": ["The spectrum is that of independent particles, without local fields or spin–orbit coupling. The free electrons' damping isn't calculated, but taken as 0.1 eV. The transitions between bands are smeared by 0.1 eV, and their lifetimes, which would smooth peaks and dips, are left out.", "A reflectance is a flat surface's at normal incidence, and the colour is that of its mirror reflection in daylight. They and ε are means over polarisations. The film is free-standing and has that mean ε, and the sunlight is AM1.5G. The sphere is far smaller than the wavelength, and a value for a range is a mean over photon energy.", "These are the figures of the magnetic order that is given, and can change much with that order. The plasma energy and colour can be far off if the moments are false.", "The lowest plasmon is taken as the first energy at which ε₁ rises through zero with an ε₂ under 2, or under 5 if that zero is sharp. The strongest peak of energy loss can lie far higher. Over 8 eV ε₁ often grazes zero, so the plasmon can be many eV wide, and another zero could have counted. Its energy hasn't been tested against measurement.", "The remaining notes are on the crystal's structure and ground state.", "r²SCAN can give a metal moments that are too large, or that the real one lacks, and can choose the wrong order."], "structure": {"cell": {"a": 3.333, "c": 14.852}, "sites": [["Ti", "1a", 0, 0, 0], ["Ti", "2g", 0, 0, 0.1952], ["Ti", "2g", 0, 0, 0.398], ["Nb", "1d", 0.5, 0.5, 0.5], ["Al", "2h", 0.5, 0.5, 0.0976], ["Al", "2h", 0.5, 0.5, 0.2967]], "relaxed_in": "r²SCAN", "starting_structure": "a calculated one from the Alexandria database"}, "values": {"unscreened_plasma_energy_of_free_electrons_eV": 3.01, "least_unscreened_plasma_energy_over_polarisations_eV": 1.09, "polarisation_of_plasmon_and_onset": "across c", "lowest_plasmon_eV": 17.04, "interband_onset_eV": null, "reflectance_percent": {"450 nm": 53, "550 nm": 57, "633 nm": 58, "650 nm": 58}, "permittivity_at_633_nm": {"ε1": -1.9, "ε2": 25}, "interband_ε2": {"0.5 eV": 43, "0.75 eV": 46, "1 eV": 44, "1.25 eV": 38, "1.5 eV": 31, "2 eV": 24, "3 eV": 14, "5 eV": 8.1}, "plasmonic_quality_−ε1/ε2_at_633_nm": 0.08, "colour_CIELAB": {"L*": 80, "a*": 0, "b*": 3, "C*": 3}, "sunlight_absorbed_by_an_opaque_piece_percent": 41, "daylight_through_a_10_nm_film_percent": 20, "width_of_hyperbolic_range_eV": 0.03, "absorption_of_a_small_sphere_in_water_um2_per_um3": {"400 to 700 nm": 14, "700 to 1350 nm": 4.1}, "mean_interband_ε2_from_800_to_2500_nm": 41}, "ground_state": {"method": "r²SCAN", "program": "dft", "energy_above_hull_meV_per_atom": 92, "magnetic_order": "ferrimagnetic"}, "notes_on_the_results": {"notes": ["The free electrons' plasma energy is 3.01 eV (3.6 across c and 1.1 along c). The plasmon is given for light polarised across c, where the crystal conducts best. That polarisation's ε₁ first rises through zero at 0.59 eV, but with an ε₂ of 38 that is too damped to count as a plasmon. The lowest zero that is sharp, or has little loss, is the plasmon at 17.04 eV.", "Up to 8 eV, the mean ε₂ of the transitions between bands has a local peak of 10 at 6.8 eV. For light polarised across c, the ε₂ of the transitions between bands is already over 1 at 0.3 eV, the lowest energy that is looked at, so no onset is given. A clear window, in which it stays under 1 just above the plasmon, is looked for only where the plasmon lies under 5 eV.", "At 633 nm, depending on the polarisation, it reflects 55% across c and 63% along c, a contrast of 8 points.", "The absorption of a small sphere of it in water has no strong, clear peak between 0.5 and 5 eV, but rises to 61 μm² per μm³ by 5 eV. The sphere's plasmon needs ε₁ near −3.5 and a small ε₂.", "From 5.54 eV to 6.15 eV, ε₁ is negative for one polarisation and positive for another, and that is the widest of several such stretches. But to count as hyperbolic it has to be larger in size than ε₂ in both, and no such range is 0.05 eV wide. Within that stretch it comes nearest at 6.00 eV, where ε is 0.70 + 9.3i across c and −0.62 + 7.8i along c."]}, "run_times": {"this_property": ["r²SCAN single point with independent-particle optics (10 atoms, 512 k-points, 128-point k-mesh for the optics, 124 bands, k·p interpolation between the k-points, spin-polarised): 2.5 min on 4 vCPUs (Intel Xeon)."]}}